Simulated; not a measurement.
{"formula": "Hf2AgC", "space_group": "Cmcm", "property": "optical response and colour of a metal", "method": {"name": "r²SCAN", "program": "dft", "known_error": "In our tests on 21 metals, its reflectance near 633 nm missed the measured one by 4 percentage points in the median, but by 19 to 28 in copper, TiN and AuAl₂, and in an earlier test by 38 in VN."}, "notes": ["The spectrum is that of independent particles, without local fields or spin–orbit coupling. The free electrons' damping isn't calculated, but taken as 0.1 eV. The transitions between bands are smeared by 0.1 eV, and their lifetimes, which would smooth peaks and dips, are left out.", "A reflectance is a flat surface's at normal incidence, and the colour is that of its mirror reflection in daylight. They and ε are means over polarisations. The film is free-standing and has that mean ε, and the sunlight is AM1.5G. The sphere is far smaller than the wavelength, and a value for a range is a mean over photon energy.", "r²SCAN puts the filled d bands of Ag too high, so any transitions from them begin too low, in a true metal by some tenths of an eV.", "The lowest plasmon is taken as the first energy at which ε₁ rises through zero with an ε₂ under 2, or under 5 if that zero is sharp. The strongest peak of energy loss can lie far higher. Over 8 eV ε₁ often grazes zero, so the plasmon can be many eV wide, and another zero could have counted. Its energy hasn't been tested against measurement."], "values": {"unscreened_plasma_energy_of_free_electrons_eV": 3.1, "least_unscreened_plasma_energy_over_polarisations_eV": 2.35, "polarisation_of_plasmon_and_onset": "along a", "lowest_plasmon_eV": 15.82, "interband_onset_eV": null, "reflectance_percent": {"450 nm": 41, "550 nm": 51, "633 nm": 55, "650 nm": 55}, "permittivity_at_633_nm": {"ε1": -2.0, "ε2": 20}, "interband_ε2": {"0.5 eV": 47, "0.75 eV": 38, "1 eV": 29, "1.25 eV": 23, "1.5 eV": 19, "2 eV": 18, "3 eV": 9.8, "5 eV": 7.3}, "plasmonic_quality_−ε1/ε2_at_633_nm": 0.1, "colour_CIELAB": {"L*": 77, "a*": -2, "b*": 10, "C*": 11}, "sunlight_absorbed_by_an_opaque_piece_percent": 47, "daylight_through_a_10_nm_film_percent": 29, "width_of_hyperbolic_range_eV": 0.0, "absorption_of_a_small_sphere_in_water_um2_per_um3": {"400 to 700 nm": 19, "700 to 1350 nm": 5.8}, "mean_interband_ε2_from_800_to_2500_nm": 31}, "structure": {"cell": {"a": 3.228, "b": 17.372, "c": 4.624}, "sites": [["Hf", "4c", 0, 0.1079, 0.25], ["Hf", "4c", 0, 0.2894, 0.25], ["Ag", "4c", 0, 0.4569, 0.25], ["C", "4c", 0, 0.6973, 0.25]], "relaxed_in": "r²SCAN", "starting_structure": "a calculated one from the Alexandria database"}, "ground_state": {"method": "r²SCAN", "program": "dft", "energy_above_hull_meV_per_atom": 30, "magnetic_order": "none"}, "notes_on_the_results": {"notes": ["The free electrons' plasma energy is 3.10 eV (3.6 along a, 2.3 along b and 3.2 along c). The plasmon is given for light polarised along a, where the crystal conducts best. That polarisation's ε₁ first rises through zero at 0.93 eV, but with an ε₂ of 32 that is too damped to count as a plasmon. The lowest zero that is sharp, or has little loss, is the plasmon at 15.82 eV.", "For light polarised along a, the ε₂ of the transitions between bands is already over 1 at 0.3 eV, the lowest energy that is looked at, so no onset is given. A clear window, in which it stays under 1 just above the plasmon, is looked for only where the plasmon lies under 5 eV.", "At 633 nm, by axis, ε is −10 + 22i along a, 2.0 + 17i along b and 2.5 + 19i along c. Depending on the polarisation, it reflects 66% along a, 50% along b and 51% along c, a contrast of 16 points.", "The absorption of a small sphere of it in water has no strong, clear peak between 0.5 and 5 eV, but rises to 48 μm² per μm³ by 5 eV. The sphere's plasmon needs ε₁ near −3.5 and a small ε₂.", "From 0.3 eV, the lowest energy that is looked at, to 1.45 eV, ε₁ is negative for one polarisation and positive for another, and that is the widest of several such stretches. But to count as hyperbolic it has to be larger in size than ε₂ in both, and no such range is 0.05 eV wide. Within that stretch it comes nearest at 0.49 eV, where ε is −15 + 59i along a, 19 + 59i along b and −20 + 46i along c."]}, "run_times": {"this_property": ["r²SCAN single point with independent-particle optics (8 atoms, 450 k-points, 225-point k-mesh for the optics, 136 bands, k·p interpolation between the k-points): 89 s on 4 vCPUs (AMD EPYC)."]}}